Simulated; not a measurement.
{"step": "In–O + HF → In–F + H–O", "site": "one of the stack's own In–O bonds", "place": "0.4 Å into the amorphous SiO₂ from interface 1, amorphous InGaZnO₄ under amorphous SiO₂", "stack": "amorphous SiO₂ on amorphous InGaZnO₄ (model 2)", "series": ["the reactions of one bond (at In36–O87, one of the stack's own In–O bonds) in a stack of amorphous SiO₂ on amorphous InGaZnO₄ (model 2), by the reagent", "the step X–Y + HF → X–F + H–Y (X and Y are the bond's own atoms), at the bonds of one interface in a stack of amorphous SiO₂ on amorphous InGaZnO₄ (model 2), at interface 1, amorphous InGaZnO₄ under amorphous SiO₂"], "model": "The clean cell has 245 atoms and is 11.0 × 11.0 Å in the plane. It repeats 14 Å of amorphous InGaZnO₄ and 13 Å of amorphous SiO₂, with no vacuum. The periodic stack has 14 Å of amorphous InGaZnO₄ and 13 Å of amorphous SiO₂, with two abrupt interfaces and no hydrogen. Both glasses were melted and quenched together, with walls to keep their cations from mixing, on the learned potential NEP89, and then annealed on the learned potential PET-MAD, while a restraint kept the layers from polarising along the normal. This one was chosen from 8 that r²SCAN relaxed, by their energies, gaps, built-in fields and odd coordinations. r²SCAN aged it by keeping whichever of 280 local disturbances lowered it, and relaxed its atoms and its period at a fixed area. It is one model of many possible local structures.", "method": "Plane-wave PAW DFT in our DFT code, with waves that fade out about a cutoff of 510 eV and end at 561, the one k-point (¼, ¼, ¼) and 0.01 eV of Gaussian smearing. A model of springs sketched routes for this step, with its possible partners and the sides from which they meet. PET-MAD and another learned potential followed those, and proposed 3 routes. The meta-GGA r²SCAN took a single point at each one's top, and relaxed the ends of each, with all atoms free in a fixed lattice. It ran a climbing-image nudged elastic band of five inner images on 1 of them. The screened hybrid HSE06 then relaxed that route's ends and band again. The values in the double range-separated hybrid HISS are single points on HSE06's structures. The values in r²SCAN+rVV10 and the GGA RPBE are single points on r²SCAN's structures. The periodic images of each stage's fitted dipole are removed by this study's own model of layered dielectrics. Every functional's start, top and end were solved with a search for lower electronic states. This is one step at one site of one model, and another mechanism can be lower. The energies have no vibrations, tunnelling or temperature.", "known_errors": "Against 10 measured activation energies of H₂'s reaction with dangling bonds and of the H's loss, with zero-point terms, HSE06 was 0.35 eV off on average (16% of their size). That missed our marks, but beat predicting no change between like cases. The others' mean misses were: HISS 0.36 eV (17%), r²SCAN 0.39 eV (18%). At the Si and Ge of a channel, its barriers counted from H₂ in the gas were on average 0.33 eV too low (21%), and its energies to free an H atom 0.48 eV too high (18%). Some of the measured barriers count from H₂ dissolved in the oxide, which could move that first error by 0.1 eV (6%) either way. Those are all in Si, SiGe, SiC or SiO₂, and no other material's, passivant's or step's energy was checked. In 162 cases drawn at random, a wider search from another seed found a top over 0.1 eV lower in r²SCAN for 11, by up to 1.05 eV (65% of its barrier). In 124 cases, VASP's r²SCAN barrier on the same structures differed by 0.01 eV on average (0.9%).", "notes": ["In HSE06 and r²SCAN the step between the relaxed ends differs from its name, as Si149–F246 also forms.", "In r²SCAN the end lies under 0.03 eV below the top, and so is hardly a minimum.", "In RPBE the top's final energy lies 0.04 eV under an end's, which stands for it."], "conventions": "The reaction energy is the end's less the start's. Each is this route's own local minimum, with the reactants or the products side by side, and their lowest form can lie well under it. Atoms keep their numbers in the clean stack, but for added ones and the site's own H, which follow those, and z runs across the layers. Each near atom is given in one periodic image, so a bond may cross the cell's edge. An IAO charge is an atom's charge in our DFT code's intrinsic atomic orbitals.", "bonds_in_HSE06": {"broken": ["In34–O192", "In36–O87", "F246–H247"], "formed": ["In36–O192", "In36–F246", "Zn59–O131", "O87–H247", "Si149–F246"]}, "barrier_eV": {"HSE06": 1.38, "HISS": 1.53, "r²SCAN": 1.23, "r²SCAN+rVV10": 1.2, "RPBE": 1.22}, "reverse_barrier_eV": {"HSE06": 0.06, "HISS": 0.11, "r²SCAN": 0.0, "r²SCAN+rVV10": 0.0, "RPBE": 0.0}, "reaction_energy_eV": {"HSE06": 1.32, "HISS": 1.42, "r²SCAN": 1.23, "r²SCAN+rVV10": 1.2, "RPBE": 1.22}, "eV over the neutral site alone and HF in the gas": {"start": {"HSE06": 0.03, "HISS": -0.04, "r²SCAN": -0.19, "r²SCAN+rVV10": -0.35, "RPBE": 0.44}, "top": {"HSE06": 1.42, "HISS": 1.49, "r²SCAN": 1.04, "r²SCAN+rVV10": 0.85, "RPBE": 1.66}, "end": {"HSE06": 1.36, "HISS": 1.38, "r²SCAN": 1.04, "r²SCAN+rVV10": 0.85, "RPBE": 1.66}}, "agreement_of_the_functionals": {"spread_of_the_barrier": "0.33 eV, or 24% of HSE06's barrier", "all_give_the_reaction_energy_one_sign": true}, "paths": {"HSE06": {"distance_along_it_angstrom": [0.0, 1.54, 2.88, 4.35, 5.86, 7.21, 8.16], "uncorrected_energy_eV": [0.0, 0.23, 0.56, 0.66, 0.82, 1.38, 1.32], "lengths_angstrom": {"In34–O192": [2.36, 3.05, 3.4, 3.72, 3.52, 3.51, 3.56], "In36–O87": [2.47, 2.88, 3.37, 3.81, 3.59, 3.7, 3.72], "In36–O192": [3.03, 2.41, 2.24, 2.13, 2.26, 2.31, 2.27], "In36–F246": [3.93, 3.95, 3.52, 2.74, 2.27, 2.08, 2.19], "Zn59–O131": [2.68, 2.41, 2.27, 2.19, 2.18, 2.2, 2.26], "O87–H247": [3.38, 3.05, 2.67, 2.48, 1.39, 0.98, 0.98], "Si149–F246": [3.99, 3.79, 3.35, 2.98, 2.8, 2.14, 1.81], "F246–H247": [0.93, 0.93, 0.94, 0.94, 1.0, 2.1, 2.16]}}, "r²SCAN": {"distance_along_it_angstrom": [0.0, 1.45, 2.83, 4.38, 5.66, 6.98, 7.69], "uncorrected_energy_eV": [0.0, 0.23, 0.55, 0.57, 0.8, 1.23, 1.23], "lengths_angstrom": {"In34–O192": [2.38, 2.98, 3.36, 3.68, 3.51, 3.53, 3.57], "In36–O87": [2.45, 2.77, 3.32, 3.76, 3.56, 3.72, 3.73], "In36–O192": [3.02, 2.45, 2.26, 2.15, 2.28, 2.29, 2.27], "In36–F246": [3.92, 3.83, 3.44, 2.57, 2.21, 2.11, 2.18], "Zn59–O131": [2.5, 2.29, 2.21, 2.16, 2.15, 2.16, 2.19], "O87–H247": [3.37, 2.96, 2.6, 2.29, 1.27, 0.99, 0.99], "Si149–F246": [3.97, 3.67, 3.31, 2.88, 2.72, 2.06, 1.84], "F246–H247": [0.94, 0.94, 0.94, 0.95, 1.09, 2.14, 2.17]}}}, "hydrogen's_vibrations_in_r²SCAN": {"moving_atoms_with_all_others_held": ["H247"], "harmonic_modes_per_cm": {"start": [439, 590, 3667], "top": [719, 1192, 3232], "end": [749, 1169, 3288]}, "note": "The top's unstable mode needs atoms that are held here, so it isn't among these, and the top's zero-point term keeps a mode too many.", "zero_point_energy_to_add_eV": {"barrier": {"H": 0.028, "D": 0.02}, "reverse_barrier": {"H": -0.004, "D": -0.003}, "reaction_energy": {"H": 0.032, "D": 0.022}}}, "rates": {"about": "Estimates as (kT/h) exp(−barrier/kT), with any zero-point term above, and with no entropy or tunnelling. They are for atoms that already lie as at that end, so the supply of a reactant isn't in them. A barrier under 0.15 eV has none, nor has a path with no top between its ends, or an end that is held or that lies over a dip. The isotope ratio is from the harmonic partition functions of the modes above. An error of 0.1 eV is a factor of 18 at 125 °C, and of 6 at 400 °C.", "forward at 125 °C": {"log10_per_second": {"HSE06": -4.9, "HISS": -6.8, "r²SCAN": -3.0, "r²SCAN+rVV10": -2.6, "RPBE": -2.9}, "spread_in_decades": 4.2, "rate_over_that_with_D_for_every_moving_H": 0.9}, "forward at 400 °C": {"log10_per_second": {"HSE06": 2.6, "HISS": 1.5, "r²SCAN": 3.7, "r²SCAN+rVV10": 4.0, "RPBE": 3.8}, "spread_in_decades": 2.5, "rate_over_that_with_D_for_every_moving_H": 1.0}}, "electrons_in_HSE06": {"gap of amorphous InGaZnO₄, eV": 2.62, "start": {"iao_charges": {"F246": -0.49, "H247": 0.47, "In36": 1.34, "O87": -0.88}}, "top": {"iao_charges": {"F246": -0.59, "H247": 0.44, "In36": 1.33, "O87": -0.73}}, "end": {"iao_charges": {"F246": -0.54, "H247": 0.43, "In36": 1.33, "O87": -0.73}}}, "ends_in_HSE06": {"start": [{"atom": "F246", "bonds_angstrom": {"H247": 0.931}}, {"atom": "H247", "bonds_angstrom": {"F246": 0.931}}, {"atom": "In36", "bonds_angstrom": {"O134": 1.998, "O221": 2.051, "O233": 2.118, "O120": 2.148, "O87": 2.472}}, {"atom": "O87", "bonds_angstrom": {"Si158": 1.634, "Si149": 1.648, "In36": 2.472}, "bond_angles_degrees": [106.3, 114.2, 125.4]}], "end": [{"atom": "F246", "bonds_angstrom": {"Si149": 1.811, "In36": 2.186}, "bond_angles_degrees": [124.3]}, {"atom": "H247", "bonds_angstrom": {"O87": 0.981}}, {"atom": "In36", "bonds_angstrom": {"O134": 2.049, "O221": 2.088, "O233": 2.164, "F246": 2.186, "O120": 2.19, "O192": 2.274}}, {"atom": "O87", "bonds_angstrom": {"H247": 0.981, "Si158": 1.698, "Si149": 1.757}, "bond_angles_degrees": [109.4, 111.6, 115.4]}]}, "near_atoms_in_HSE06_angstrom": {"start": {"H247": [-0.27, 2.36, 0.99], "O87": [0.05, 0.19, -1.58], "O140": [0.7, 1.0, 1.87], "F246": [-0.6, 3.22, 0.85], "Si149": [-1.59, 0.1, -1.43], "Si158": [1.02, -1.02, -2.1], "O104": [-1.91, 0.91, -0.08], "O128": [1.32, -1.96, -0.83], "O192": [2.32, -0.4, -2.78], "Si172": [-0.19, 0.22, 3.01], "O203": [-1.16, -1.06, 2.68], "O205": [-2.14, -1.39, -1.22], "Si143": [2.04, 1.93, 2.26], "O90": [-2.15, 0.83, -2.72], "O99": [0.18, -1.81, -3.28], "In36": [0.85, 2.25, -2.68], "Si156": [-3.12, 1.98, -0.09], "O134": [1.57, 2.51, -0.83], "Si168": [3.1, 2.54, -0.44], "O116": [1.45, 3.33, 2.76], "O102": [-3.22, 2.5, 1.43], "O177": [-2.82, 3.17, -1.13], "O221": [0.81, 1.23, -4.46], "O233": [-0.77, 3.59, -2.94], "Si157": [-1.95, 4.23, -2.0], "O204": [-1.3, 5.23, -0.87], "O120": [2.51, 3.55, -3.1], "In34": [4.27, -1.24, -3.83], "O131": [0.94, 3.92, -5.66], "Zn59": [-0.17, 4.68, -7.98]}, "top, those over 0.1 Å from the start": {"H247": [0.0, 0.0, 0.0], "O87": [-0.36, -0.56, -0.73], "O140": [0.52, 0.75, 1.74], "F246": [-0.37, 1.74, -1.12], "Si149": [-1.8, 0.16, -1.33], "Si158": [0.83, -1.04, -1.85], "O104": [-2.4, 0.79, 0.01], "O128": [1.61, -1.92, -0.78], "O192": [1.64, 0.18, -2.44], "Si172": [-0.29, 0.07, 3.0], "O203": [-1.26, -1.21, 2.7], "O205": [-2.63, -1.23, -1.48], "Si143": [1.8, 1.78, 2.06], "O90": [-1.88, 0.79, -2.79], "O99": [0.09, -1.81, -3.06], "Si156": [-3.3, 2.11, -0.07], "O134": [1.78, 3.39, -1.11], "Si168": [3.08, 2.69, -0.54], "O116": [1.22, 3.18, 2.61], "O102": [-3.06, 2.75, 1.39], "O177": [-2.81, 3.1, -1.23], "O221": [0.8, 1.36, -4.57], "O233": [-0.79, 3.71, -3.07], "O120": [2.44, 3.55, -3.48], "In34": [4.51, -1.22, -3.9], "O131": [0.94, 4.07, -5.97], "Zn59": [-0.03, 4.67, -7.84]}, "end, those over 0.1 Å from the start": {"H247": [0.01, -0.14, 0.04], "O87": [-0.38, -0.65, -0.7], "O140": [0.6, 0.76, 1.76], "F246": [-0.57, 1.58, -1.12], "Si149": [-1.76, 0.23, -1.34], "Si158": [0.79, -1.1, -1.84], "O104": [-2.52, 0.73, -0.01], "O128": [1.61, -1.96, -0.79], "O192": [1.57, 0.14, -2.43], "Si172": [-0.25, 0.08, 3.0], "O203": [-1.23, -1.19, 2.69], "O205": [-2.58, -1.21, -1.55], "Si143": [1.88, 1.79, 2.11], "O90": [-1.91, 0.79, -2.84], "O99": [0.09, -1.87, -3.07], "Si156": [-3.36, 2.08, -0.08], "O134": [1.55, 3.05, -0.94], "Si168": [3.0, 2.63, -0.52], "O116": [1.26, 3.18, 2.63], "O102": [-3.1, 2.75, 1.37], "O177": [-2.85, 3.07, -1.25], "O221": [0.84, 1.36, -4.56], "O233": [-0.8, 3.66, -3.04], "O204": [-1.39, 5.15, -0.86], "O120": [2.43, 3.6, -3.3], "In34": [4.5, -1.24, -3.91], "O131": [0.93, 4.04, -5.9], "Zn59": [-0.04, 4.68, -7.84]}}, "other_routes_in_r²SCAN": ["Its end relaxed to the start's bonds, or most of the way."], "run_times": ["r²SCAN relaxation in our DFT code (245 atoms): 64 s on 16 vCPUs (AMD EPYC).", "r²SCAN single point with a search for lower states in our DFT code, 4 runs (245 to 247 atoms): 119 to 303 s each on 16 vCPUs (AMD EPYC, Intel Xeon).", "sketches of the reaction's routes from a model of springs: 3 s on 2 vCPUs (AMD EPYC).", "searches for saddles and their ends with a learned potential, and not DFT (247 atoms): 23 s on one shared H100.", "r²SCAN single point in our DFT code, 3 runs (247 atoms): 42 to 117 s each on 16 vCPUs (AMD EPYC, Intel Xeon).", "r²SCAN relaxation of a reaction's end in our DFT code, 6 runs (247 atoms): 65 to 344 s each on 16 vCPUs (AMD EPYC, Intel Xeon).", "search of the reaction's routes with the learned potential PET-MAD (247 atoms): 705 s on 16 vCPUs (Intel Xeon).", "r²SCAN elastic band in our DFT code (247 atoms): 879 s on 16 vCPUs (AMD EPYC).", "HSE06 relaxation in our DFT code (245 atoms): 499 s on 16 vCPUs (AMD EPYC).", "HSE06 single point with a search for lower states in our DFT code, 4 runs (245 to 247 atoms): 35 to 36 s each on one H200.", "HSE06 relaxation of a reaction's end in our DFT code, 2 runs (247 atoms): 15 to 17 s each on one H200.", "HSE06 elastic band in our DFT code (247 atoms): 122 s on one H200.", "HISS single point with a search for lower states in our DFT code, 4 runs (245 to 247 atoms): 55 to 69 s each on one H200.", "RPBE single point with a search for lower states in our DFT code, 4 runs (245 to 247 atoms): 85 to 239 s each on 16 vCPUs (AMD EPYC, Intel Xeon).", "r²SCAN+rVV10 single point with a search for lower states in our DFT code, 4 runs (245 to 247 atoms): 113 to 353 s each on 16 vCPUs (AMD EPYC, Intel Xeon).", "r²SCAN displacements of hydrogen in our DFT code, 3 runs (247 atoms): 142 to 265 s each on 16 vCPUs (AMD EPYC, Intel Xeon)."]}